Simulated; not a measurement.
{"material": "amorphous La₄₆Si₄₁Sr₈Y₅ oxynitride with 15% N", "family": "silicate, aluminate and oxynitride glasses", "design": {"Al": 0, "Mg": 0, "Sr": 8, "La": 46, "Y": 5, "Sc": 0, "Ta": 0, "Ti": 0, "nitrogen": 15}, "nominal_atomic_percent": {"La": 18.05, "Si": 16.09, "Sr": 3.14, "Y": 1.96, "O": 51.65, "N": 9.12}, "method": "A learned potential (a NEP fitted to r²SCAN) cooled 16 melts of about 401 atoms from 3665 K at 7 K/ps in LAMMPS. Anions were kept from pairing in the melts, and any percentage of N in the name is of the anions. The densities and neighbours are the potential's, at 300 K, over the 16 that stayed amorphous. The mean coordination counts the anions around a cation, which lie within 3.2 Å of La, 2.1 Å of Si, 3.3 Å of Sr and 3 Å of Y, or 0.1 Å more for nitrogen. The neighbours are counted in the same way. The rest are means over small cells, which the potential quenched faster. r²SCAN in the DFT code relaxed the atoms without spin, in a cell whose volume the potential had set, and HSE06 was run on the result. A gap lies between a cell's highest filled and lowest empty levels at Γ, so tail and defect states count. The formation energy is from the elements' crystals and O₂ and N₂ molecules, with no correction. The quench is many orders of magnitude faster than any real melt's, and the glass has no hydrogen or pores, so a deposited film may be denser or lighter. This composition may crystallise, unmix or lose nitrogen when it is really melted.", "check_against_measurements": {"summary": "This method's density was compared with 56 measurements on bulk silicate, aluminate and oxynitride glasses, of which 23 were new after the potential's last refit. It was 4% low on average and 11% low at worst, in the only glass with Ta, and a change between two glasses was off by 3.7% (root mean square). Only one glass had Ti, and every one with nitrogen also had Mg, Sr, Sc, Y or La. The number density is the same quantity over the known mean mass, so it has the same errors. No deposited film was compared, and nor was any gap, formation energy or coordination number.", "properties": {"density": {"bar": "met", "least_change_taken_as_resolved": "8%"}, "number density": {"bar": "met", "least_change_taken_as_resolved": "8%"}}}, "density_g_per_cm3": {"mean": 4.839, "standard_error": 0.011}, "atoms_per_nm3": {"mean": 66.809, "standard_error": 0.158}, "mean_coordination": {"mean": 5.842, "standard_error": 0.012}, "formation_energy_ev_per_atom": {"mean": -3.081, "standard_error": 0.013}, "r2scan_gap_ev": {"mean": 3.478, "standard_error": 0.032}, "hse06_gap_ev": {"mean": 4.408, "standard_error": 0.043}, "each_glass_density_g_per_cm3": [4.884, 4.85, 4.817, 4.819, 4.892, 4.847, 4.921, 4.819, 4.837, 4.849, 4.742, 4.859, 4.825, 4.755, 4.835, 4.875], "neighbours": {"La": {"O": {"number": 6.243, "distance_angstrom": 2.567}, "N": {"number": 0.933, "distance_angstrom": 2.702}}, "Si": {"O": {"number": 2.944, "distance_angstrom": 1.651}, "N": {"number": 1.056, "distance_angstrom": 1.709}}, "Sr": {"O": {"number": 6.423, "distance_angstrom": 2.677}, "N": {"number": 0.791, "distance_angstrom": 2.863}}, "Y": {"O": {"number": 5.698, "distance_angstrom": 2.349}, "N": {"number": 0.786, "distance_angstrom": 2.49}}}, "small_cells": {"asked": 6, "relaxed": 6, "with_hse06": 6, "whose_relaxation_ended_early": 0, "with_crystalline_order": 0}, "run_times": ["a learned potential's quench at 7 K/ps in LAMMPS, 4 melts to a run, 4 runs (400 to 403 atoms): 3,543 to 4,471 s each on 4 vCPUs (AMD EPYC).", "a learned potential's quench of 6 small cells in LAMMPS (79 atoms): 198 s on 4 vCPUs (AMD EPYC).", "r²SCAN relaxation, 6 runs (79 atoms): 32 to 68 s each on 16 vCPUs (AMD EPYC, Intel Xeon).", "r²SCAN single point, 6 runs (79 atoms): 7 to 18 s each on 16 vCPUs (AMD EPYC, Intel Xeon).", "HSE06 single point, 6 runs (79 atoms): 20 to 31 s each on 16 vCPUs (AMD EPYC)."]}